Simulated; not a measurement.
{"formula": "ScZrIn", "space_group": "P6_3/mmc", "property": "surface energy and work function", "of": {"face": "(1 1 -2 0)", "termination": "ScZrIn, with ScZrIn at 2.54 Å beneath it as cut"}, "method": {"name": "r²SCAN on a slab", "program": "dft", "known_error": "In our r²SCAN tests on four faces of Fe and Ni, work functions were 0.25 to 1.0 eV too low, and Fe's mean surface energy matched measurement; other magnets' are untested."}, "notes": ["The surface stress is rough: in our test on one face of a metal, it went from 0.8 to 1.9 N/m with the mesh and the thickness.", "The moments are sizes, for each element's outermost atoms, however deep those lie. Each is within a sphere whose radius is about 0.4 of its atom's shortest bond, so a change in that bond at the face changes the value by that alone.", "The cut breaks 14.9 Sc–Zr (3.30 Å), 14.9 Zr–In (3.30 Å) and 7.4 Sc–In (2.92 Å) bonds per nm², for the two new faces together.", "The slab is bare and stoichiometric. A learned potential (PET-OMat) chose its cut and starting positions, from which r²SCAN relaxed it, with its middle held. A reconstruction may have been missed, and no other thickness was tried.", "The remaining notes are on the crystal's structure and ground state.", "r²SCAN can give a metal moments that are too large, or that the real one lacks, and can choose the wrong order."], "caution": "Some of these results are doubtful; see the notes after them.", "values": {"surface_energy_J_per_m2": 1.35, "work_function_eV": 3.92, "tensile_surface_stress_averaged_over_directions_N_per_m": 1.2, "outer_atoms_move_out_from_slab_middle_A": {"Sc": 0.1, "Zr": -0.23, "In": 0.04}, "moment_within_spheres_of_topmost_atoms_μB": {"Zr": 0.64}, "their_moment_within_spheres_in_the_crystal_μB": {"Zr": 0.73}}, "structure": {"cell": {"a": 5.029, "c": 6.224}, "sites": [["Sc", "2c", "1/3", "2/3", 0.25], ["Zr", "2a", 0, 0, 0], ["In", "2d", "1/3", "2/3", 0.75]], "relaxed_in": "r²SCAN", "starting_structure": "a calculated one from the Alexandria database", "slab": {"atoms": 36, "thickness_A": 15.2, "surface_cell": {"a": 6.22, "b": 8.64, "gamma": 90.0}}}, "ground_state": {"method": "r²SCAN", "program": "dft", "energy_above_hull_meV_per_atom": 1, "magnetic_order": "antiferromagnetic"}, "notes_on_the_results": {"notes": ["Those differ slightly, which adds to the error of any difference between the runs, and can by itself fail a check.", "The slab was started in the crystal's magnetic order, and no other was tried, but the spins of some Zr atoms near a face turned over.", "The remaining notes are on the crystal's structure and ground state.", "A non-collinear magnetic order, of which none was calculated, is likely to be lower.", "In its magnetic order, a distortion strains the crystal by up to 0.8%, which is averaged out in the structure that is given."]}, "run_times": {"this_property": ["The learned potential PET-OMat, first guess at the structure, which DFT may not use (12 atoms): 9 s on 4 vCPUs (AMD EPYC).", "The learned potential PET-OMat, screening and relaxations of candidate slabs, 3 runs (at most 96 atoms): from 38 s (1 face) to 3.8 min (13 faces) on 16 vCPUs, summing to 5.1 min.", "r²SCAN relaxation in a fixed cell, with its SCF unconverged (36 atoms, 30 k-points, spin-polarised, cell with vacuum): 40 min on 16 vCPUs (Intel Xeon).", "r²SCAN relaxation in a fixed cell (36 atoms, 30 k-points, spin-polarised, cell with vacuum, 4 steps): 60 min on 32 vCPUs (Intel Xeon).", "r²SCAN single point, 8 runs (spin-polarised): from 59 s (12 atoms, 792 k-points) to 7.1 min (36 atoms, 63 k-points, cell with vacuum) on 16 vCPUs (Intel Xeon), summing to 21 min.", "r²SCAN relaxation in a fixed cell, 4 runs (spin-polarised, cell with vacuum, 5 steps): from 2.7 min (24 atoms, 40 k-points) to 8.3 min (48 atoms, 24 k-points) on 16 vCPUs (Intel Xeon), summing to 20 min.", "r²SCAN single point, with its SCF unconverged (48 atoms, 54 k-points, spin-polarised, cell with vacuum): 74 min on 16 vCPUs (Intel Xeon).", "r²SCAN single point (48 atoms, 54 k-points, spin-polarised, cell with vacuum): 94 min on 32 vCPUs (Intel Xeon).", "Together these used 125 vCPU-hours.", "These runs were for 5 cuts of its faces together."]}}